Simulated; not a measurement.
{"formula": "Sc2MgPt", "space_group": "P4/mmm", "property": "orbital make-up of the electronic states", "method": {"name": "r²SCAN, with Löwdin's projections of the states", "program": "our DFT code", "known_error": "In our tests on 61 crystals, our DFT code and VASP agreed within 0.05 eV on a centre and 1 point on a share nine times in ten, but another choice of orbitals often changes a share by 10 to 60% of itself, and typically moves a centre by 0.1 eV, or by 0.3 for an early metal's d and 0.7 for a metal's p."}, "notes": ["Our DFT code projects the states on free atoms' orbitals, made orthogonal by Löwdin's method, and our own script averages over energy, so counts and shares are approximate.", "A shell's centre is the mean energy of the middle 80% of its filled states, over all its element's atoms, and its marks are the means around their 10% and 90% points. Its count includes its share of the bonds, so a formally empty shell has one too.", "Energies are from the Fermi level, and states are counted down to −12 eV, or −17 for Sc 3d. A shell may have gaps between its marks, so its centre is a mean and needn't be a level. Weight in a distant band can pull a mark far out, and the centre too.", "Densities of states are of both spins, and are converged to about 5%, except beside narrow peaks and in dips. Those at the Fermi level are averaged over about 0.1 eV, so beside a steep edge they take in its tail.", "The rest of the states lies in shells that aren't named, such as most elements' outer s, or in no orbital, as between the atoms. Most metals' empty p shells aren't projected on, so their neighbours' counts and shares take in part of that weight.", "The d shell of Sc is wide enough to take in part of the neighbours' states, so its weight in the filled states and at the Fermi level can be too high.", "These states are calculated without spin–orbit coupling, which would split Pt 5d."], "structure": {"cell": {"a": 3.404, "c": 6.973}, "sites": [["Sc", "2g", 0, 0, 0.2817], ["Mg", "1c", 0.5, 0.5, 0], ["Pt", "1d", 0.5, 0.5, 0.5]], "relaxed_in": "r²SCAN", "starting_structure": "a calculated one from the Alexandria database"}, "values": {"filled_shells": {"Sc 3d": {"electrons_per_atom": 1.9, "centre_eV": -2.0, "lower_mark_eV": -4.5, "upper_mark_eV": -0.3}, "Pt 5d": {"electrons_per_atom": 9.0, "centre_eV": -3.84, "lower_mark_eV": -4.7, "upper_mark_eV": -2.5}}, "states_at_the_fermi_level_per_eV_per_atom": 0.54, "mean_states_per_eV_per_atom_in_ranges_from_the_fermi_level": {"−1.5 to 0 eV": 0.61, "−0.3 to 0 eV": 0.55, "0 to 0.3 eV": 0.67, "0 to 1.5 eV": 1.19}, "shares_at_the_fermi_level_percent": {"Sc 3d": 63, "Pt 5d": 9, "the rest": 28}, "states_at_the_fermi_level_per_eV_per_atom_of_its_element": {"Sc 3d": 0.69, "Pt 5d": 0.19}}, "ground_state": {"method": "r²SCAN", "program": "our DFT code", "energy_above_hull_meV_per_atom": 79, "magnetic_order": "none"}, "notes_on_the_results": {"notes": ["Within 1.5 eV of the Fermi level the density of states, per eV and atom and averaged over about 0.1 eV, is highest (2.22) at the upper end of that range. Within 1.5 eV of the Fermi level it is lowest (0.42) at −1.40 eV."]}, "run_times": {"this_property": ["Our DFT code, r²SCAN single point with density of states (4 atoms, 500 k-points, 3,610-point k-mesh for the density of states): 16 s on 4 vCPUs (AMD EPYC)."]}}